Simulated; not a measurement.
{"formula": "LaOTeS2", "space_group": "P4/nmm", "property": "band gap", "method": {"name": "HSE06, without phonons or spin–orbit coupling, but for the values that name the coupling", "program": "dft", "known_error": "In our tests HSE06 closed several narrow gaps, of up to 0.3 eV, and an optical one of 0.75 eV. A zero can also be false where the real crystal has a lower symmetry."}, "notes": ["The calculation keeps the crystal's symmetry, so it could miss a gap that needs orbitals or charges to order, or atoms to pair."], "structure": {"origin_choice": 2, "cell": {"a": 4.046, "c": 13.378}, "sites": [["La", "2c", 0.25, 0.25, 0.0941], ["O", "2a", 0.75, 0.25, 0], ["Te", "2c", 0.25, 0.25, 0.6247], ["S", "2c", 0.25, 0.25, 0.3841], ["S", "2c", 0.25, 0.25, 0.8029]], "relaxed_in": "r²SCAN", "starting_structure": "a calculated one from the Alexandria database"}, "values": {"band_gap_eV": 0.0, "band_gap_with_spin_orbit_eV": 0.0}, "ground_state": {"method": "r²SCAN", "program": "dft", "energy_above_hull_meV_per_atom": 30, "band_gap_eV": 0.0, "band_gap_with_spin_orbit_eV": 0.0, "magnetic_order": "none"}, "notes_on_the_results": {"notes": ["When HSE06 is made self-consistent with spin–orbit coupling, there is still no gap."]}, "run_times": {"this_property": ["HSE06 single point with band energies (10 atoms, 98 k-points, bands at 7 k-points): 20 s on 16 vCPUs (AMD EPYC).", "r²SCAN+SOC single point with band energies (10 atoms, 128 k-points, with a search for the band edges over many further k-points): 14 s on 16 vCPUs (AMD EPYC).", "HSE06+SOC single point with band energies (10 atoms, 98 k-points, bands at 3 k-points): 92 s on 32 vCPUs (AMD EPYC).", "Together these used 58 vCPU-minutes."]}}